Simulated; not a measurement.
{"formula": "AuS", "space_group": "C2/m", "property": "lattice thermal conductivity", "of": {"temperature_K": 600}, "method": {"name": "the phonons' Boltzmann equation with three-phonon, four-phonon and isotope scattering, and wave-like tunnelling between branches, on forces from r²SCAN+rVV10", "program": "The DFT code, phono3py 4.13 and FourPhonon 1.3, with our own scripts for the force constants", "known_error": "In our test of r²SCAN+rVV10 near 300 K on 14 crystals of layers or chains, and none of molecules, it was typically a factor of 1.4 from the measured value, and mostly too high."}, "notes": ["The conductivity is a mean over directions, for the perfect lattice as it is at 0 K, whether or not that survives to this temperature.", "The force constants were fitted to the forces in 178 randomly displaced supercells, without the long-range forces of Born charges, for which the crystal's gap in r²SCAN+rVV10 is too narrow.", "Across weak bonds the value is the least sure: in three layered crystals, other random supercells moved it by 11 to 24%, and the ratio of the best direction to the worst by up to 37%.", "The strongest bonds set the cubic forces' share, which says little of a loosely held atom.", "The carriers' medians are weighted by the heat that each mode carries, and that of the free path needn't be the product of the other two. These medians follow whichever modes still carry the heat, so more scattering can raise them.", "The carriers' speed along a direction is only its part that way, and the figures that name no direction are of the mean.", "Branches are counted from the lowest at each wavevector.", "The phonons' mesh has 1,330 wavevectors, and a listed mode's share of the heat is that of all its equivalent wavevectors together. The modes nearest Γ also stand for the longer waves that the mesh misses, so their shares, and those of the lowest frequencies, depend on the mesh. The four-phonon rates are sampled at random, so the lifetime and share of a mode that is scattered mostly that way can be far off.", "Tunnelling between branches is in the conductivity, and is left out of the shares of the heat and of the medians.", "An element's sites are numbered in the order in which the structure lists them.", "Wavevectors q are in the reciprocal axes of the conventional cell.", "The values leave out spin–orbit coupling."], "caution": "The crystal's structure or ground state is in some doubt; see the notes after the results.", "values": {"conductivity_W_per_m_K": 3.9, "conductivity_by_axis_W_per_m_K": {"a": 0.83, "b": 9.9, "c": 0.96}, "principal_conductivities_W_per_m_K": [0.78, 0.98, 9.9], "isotopically_pure_conductivity_W_per_m_K": 3.9, "conductivity_in_100_nm_grains_W_per_m_K": 3.2, "conductivity_by_axis_within_one_100_nm_grain_W_per_m_K": {"a": 0.7, "b": 8.1, "c": 0.76}, "frequency_below_which_heat_is_carried_in_100_nm_grains_cm-1": {"50%": 93, "90%": 140}, "percent_of_heat_by_the_lowest_three_branches_in_100_nm_grains": 22, "lattice_thermal_diffusivity_mm2_per_s": 2.0, "isochoric_heat_capacity_MJ_per_m3_K": 1.91, "heat_carriers": {"median_free_path_nm": 20, "median_speed_km_per_s": 2.1, "median_lifetime_ps": 9.5, "percent_of_heat_capacity_that_carries_half_the_heat": 3.7}, "heat_carriers_along_the_best_direction": {"median_speed_km_per_s": 2.4, "median_lifetime_ps": 9.3, "percent_of_heat_capacity_that_carries_half_the_heat": 3.0}, "heat_carriers_along_the_worst_direction": {"median_speed_km_per_s": 0.74, "median_lifetime_ps": 11, "percent_of_heat_capacity_that_carries_half_the_heat": 0.69}, "frequency_below_which_heat_is_carried_cm-1": {"50%": 93, "90%": 137}, "percent_of_heat_by_frequency_cm-1": {"0 to 20": 10, "20 to 40": 15, "40 to 60": 7, "60 to 80": 9, "80 to 100": 18, "100 to 120": 19, "120 to 140": 12, "140 to 160": 6, "over 160": 3}, "percent_of_heat_by_branch": {"1": 10, "2": 8, "3": 7, "4": 4, "5": 2, "6": 2, "7 to 24": 67}, "modes_that_carry_the_most_heat": [{"branch": 3, "at": "q = (0, 1/19, 1/7)", "equivalent_wavevectors": 4, "frequency_cm-1": 20, "speed_km_per_s": 3.3, "lifetime_ps": 39, "percent_of_heat": 1.4}, {"branch": 3, "at": "q = (0, 1/19, 0)", "equivalent_wavevectors": 2, "frequency_cm-1": 19, "speed_km_per_s": 3.6, "lifetime_ps": 39, "percent_of_heat": 0.9}, {"branch": 2, "at": "q = (0, 1/19, 2/7)", "equivalent_wavevectors": 4, "frequency_cm-1": 20, "speed_km_per_s": 3.2, "lifetime_ps": 25, "percent_of_heat": 0.6}, {"branch": 2, "at": "q = (0, 1/19, 3/7)", "equivalent_wavevectors": 4, "frequency_cm-1": 21, "speed_km_per_s": 2.9, "lifetime_ps": 29, "percent_of_heat": 0.6}, {"branch": 1, "at": "q = (1/5, 0, 0)", "equivalent_wavevectors": 2, "frequency_cm-1": 6, "speed_km_per_s": 1.5, "lifetime_ps": 95, "percent_of_heat": 0.4}, {"branch": 3, "at": "q = (1/5, 1/19, 0)", "equivalent_wavevectors": 4, "frequency_cm-1": 24, "speed_km_per_s": 3.1, "lifetime_ps": 13, "percent_of_heat": 0.4}, {"branch": 2, "at": "q = (1/5, 1/19, −1/7)", "equivalent_wavevectors": 4, "frequency_cm-1": 15, "speed_km_per_s": 2.2, "lifetime_ps": 22, "percent_of_heat": 0.4}, {"branch": 3, "at": "q = (1/5, 0, 0)", "equivalent_wavevectors": 2, "frequency_cm-1": 13, "speed_km_per_s": 2.2, "lifetime_ps": 38, "percent_of_heat": 0.4}], "heat_capacity_weighted_anharmonic_linewidth_percent_of_frequency": 3.3, "that_linewidth_without_four_phonon_scattering_percent": 0.8, "cubic_forces_at_classical_thermal_displacements_percent_of_harmonic": 24, "four_phonon_percent_of_heat_carrying_phonons_scattering": 29, "tunnelling_percent_of_conductivity": 4}, "structure": {"cell": {"a": 12.129, "b": 3.518, "c": 8.175, "beta": 103.91}, "sites": [["Au", "4i", 0.0397, 0, 0.297], ["Au", "4i", 0.3551, 0, 0.9861], ["S", "4i", 0.3277, 0, 0.6941], ["S", "4i", 0.4057, 0, 0.2791]], "relaxed_in": "r²SCAN+rVV10", "starting_structure": "a calculated one from the Alexandria database"}, "ground_state": {"method": "r²SCAN+rVV10", "program": "dft", "energy_above_hull_meV_per_atom": 6, "magnetic_order": "none"}, "notes_on_the_results": {"notes": ["The direction of the lowest principal value lies 15° from the normal to b and c.", "The conductivity would be 89% higher without four-phonon scattering, and 7% lower in the relaxation-time approximation. The rise without four-phonon scattering is more than those collisions' share suggests, partly since it rests on modes with little other scattering, which are sampled coarsely.", "Our own correction for the longest sound waves, which phono3py's mesh samples poorly, gives 3% of the conductivity.", "The grains' walls are taken to scatter every phonon. The conductivity in grains includes 0.14 W/(m K) of tunnelling, which was calculated again with the walls' scattering added to the modes' widths. The values by axis within one grain include tunnelling.", "Tunnelling isn't calculated again for the mean values without four-phonon scattering and with one isotope of each element, but is held at 0.14 W/(m K).", "By the fitted force constants, the lowest optical mode at Γ is 23 cm⁻¹, with 78% of its kinetic energy on Au (58% on Au1 and 19% on Au2) and 22% on S (11% on S1 and 11% on S2); and the lowest mode of the waves that double the cell, at q = (0, 0, 1/2), is 11 cm⁻¹, moving the atoms mostly along a, with 86% of its kinetic energy on Au (44% on Au2 and 42% on Au1) and 14% on S. Under 40 cm⁻¹ the fit can be off by tens of cm⁻¹, and can hide a weak instability. A mode can be low because its atoms are heavy, so these shares needn't show which atom is held most loosely.", "A separate calculation of its harmonic spectrum, by frozen waves, found no imaginary mode at its own wavevectors.", "The remaining notes are on the crystal's structure and ground state.", "The crystal lies 6 meV per atom above another structure of this formula, one from our own calculations in space group C2/m too but with its atoms arranged differently.", "In r²SCAN+rVV10, a gap as narrow as this crystal's is often half the real one, or less."]}, "run_times": {"this_property": ["Drawing of randomly displaced supercells: 1 s on 4 vCPUs (AMD EPYC).", "r²SCAN+rVV10 single point, 182 runs: from 8 s (24 atoms, 36 k-points) to 73 s (40 atoms, 60 k-points) on 16 vCPUs, summing to 75 min.", "phono3py and FourPhonon, phonon Boltzmann transport with three-phonon scattering and randomly sampled four-phonon processes, after a fit of force constants to given forces (8 atoms, 1,330 three-phonon q-points): 4.5 min on 16 vCPUs (AMD EPYC).", "Together these used 21 vCPU-hours."]}}